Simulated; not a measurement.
{"formula": "TaVO4", "space_group": "P2_1/c", "property": "infrared spectrum", "method": {"name": "r²SCAN+U (U = 1 eV on V), from the harmonic vibrations at Γ and the Born charges, with those charges from Berry phases, and with the electronic permittivity in HSE06", "program": "dft", "known_error": "In our tests of r²SCAN on 200 measured infrared and Raman lines of 41 crystals, half of the frequencies were within 1.6% and nine in ten within 7%, soft ones worst, but no intensity was compared with a measurement; none of those tests was on a magnet."}, "notes": ["In our tests HSE06's electronic permittivity was 5% below the measured one in MnO, and 7 to 25% below PBEsol+U's in four oxides.", "By symmetry, the optical modes are 6Ag + 6Bg, seen in Raman spectra alone; and 11Au + 10Bu, seen in infrared spectra alone.", "Only a few kinds of bond are examined in naming a mode's motion, so it may also stretch others.", "The lines are at their harmonic, transverse frequencies. Stability away from Γ wasn't calculated. Intensities are areas, averaged over directions and for a mole of the formula as it's written. A relative one has the largest as 100, and is null where symmetry forbids the line. Brackets give the direction of the field that is absorbed. Only the main shares of the kinetic energy are given.", "The values leave out spin–orbit coupling.", "The remaining notes are on the crystal's structure and ground state.", "In our tests on oxides, the gap in r²SCAN with a U missed measured ones by 0.5 eV on average, and was about as often too wide as too narrow.", "r²SCAN+U can choose the wrong magnetic order, or give one to a crystal that really has none."], "caution": "Some of these results are doubtful; see the notes after them.", "values": {"infrared_active_lines": 21, "strongest_line_cm-1": 523, "its_intensity_km_per_mol": 1331, "total_intensity_km_per_mol": 9109, "highest_polar_longitudinal_frequency_cm-1": 817, "lines": [{"frequency_cm-1": 65, "symmetry": "Au (∥ b)", "relative_intensity": 2, "raman_active": false, "kinetic_energy": "Ta 83%"}, {"frequency_cm-1": 80, "symmetry": "Bu (⊥ b)", "relative_intensity": 42, "raman_active": false, "kinetic_energy": "Ta 40%, O 30%, V 30%"}, {"frequency_cm-1": 109, "symmetry": "Au (∥ b)", "relative_intensity": 37, "raman_active": false, "kinetic_energy": "Ta 40%, V 33%, O 27%"}, {"frequency_cm-1": 118, "symmetry": "Bu (⊥ b)", "relative_intensity": 23, "raman_active": false, "kinetic_energy": "Ta 59%, V 30%"}, {"frequency_cm-1": 138, "symmetry": "Ag", "relative_intensity": null, "raman_active": true, "kinetic_energy": "O 100%"}, {"frequency_cm-1": 177, "symmetry": "Au (∥ b)", "relative_intensity": 2, "raman_active": false, "kinetic_energy": "Ta 52%, V 31%, O 17%"}, {"frequency_cm-1": 224, "symmetry": "Bu (⊥ b)", "relative_intensity": 43, "raman_active": false, "kinetic_energy": "O 84%"}, {"frequency_cm-1": 254, "symmetry": "Au (∥ b)", "relative_intensity": 67, "raman_active": false, "kinetic_energy": "O 51%, V 47%"}, {"frequency_cm-1": 270, "symmetry": "Au (∥ b)", "relative_intensity": 6, "raman_active": false, "kinetic_energy": "O 85%"}, {"frequency_cm-1": 277, "symmetry": "Bu (⊥ b)", "relative_intensity": 50, "raman_active": false, "kinetic_energy": "O 67%, V 33%"}, {"frequency_cm-1": 292, "symmetry": "Bu (⊥ b)", "relative_intensity": 26, "raman_active": false, "kinetic_energy": "Ta 41%, V 35%, O 23%"}, {"frequency_cm-1": 306, "symmetry": "Ag", "relative_intensity": null, "raman_active": true, "kinetic_energy": "O 100%"}, {"frequency_cm-1": 308, "symmetry": "Au (∥ b)", "relative_intensity": 0, "raman_active": false, "kinetic_energy": "V 62%, O 23%"}, {"frequency_cm-1": 312, "symmetry": "Bg", "relative_intensity": null, "raman_active": true, "kinetic_energy": "O 100%"}, {"frequency_cm-1": 335, "symmetry": "Bu (⊥ b)", "relative_intensity": 53, "raman_active": false, "kinetic_energy": "O 46%, V 37%, Ta 17%", "motion": "stretches V–O"}, {"frequency_cm-1": 345, "symmetry": "Ag", "relative_intensity": null, "raman_active": true, "kinetic_energy": "O 100%", "motion": "stretches V–O"}, {"frequency_cm-1": 348, "symmetry": "Au (∥ b)", "relative_intensity": 0, "raman_active": false, "kinetic_energy": "V 58%, Ta 27%"}, {"frequency_cm-1": 394, "symmetry": "Bu (⊥ b)", "relative_intensity": 83, "raman_active": false, "kinetic_energy": "V 61%, O 37%", "motion": "stretches V–O"}, {"frequency_cm-1": 422, "symmetry": "Bg", "relative_intensity": null, "raman_active": true, "kinetic_energy": "O 100%"}, {"frequency_cm-1": 428, "symmetry": "Au (∥ b)", "relative_intensity": 10, "raman_active": false, "kinetic_energy": "O 92%", "motion": "stretches V–O"}, {"frequency_cm-1": 435, "symmetry": "Bg", "relative_intensity": null, "raman_active": true, "kinetic_energy": "O 100%", "motion": "stretches V–O"}, {"frequency_cm-1": 445, "symmetry": "Bu (⊥ b)", "relative_intensity": 5, "raman_active": false, "kinetic_energy": "O 75%", "motion": "stretches V–O"}, {"frequency_cm-1": 460, "symmetry": "Au (∥ b)", "relative_intensity": 4, "raman_active": false, "kinetic_energy": "O 81%, V 18%", "motion": "stretches V–O"}, {"frequency_cm-1": 523, "symmetry": "Bu (⊥ b)", "relative_intensity": 100, "raman_active": false, "kinetic_energy": "O 86%", "motion": "stretches Ta–O"}, {"frequency_cm-1": 526, "symmetry": "Ag", "relative_intensity": null, "raman_active": true, "kinetic_energy": "O 100%", "motion": "stretches V–O"}, {"frequency_cm-1": 530, "symmetry": "Au (∥ b)", "relative_intensity": 84, "raman_active": false, "kinetic_energy": "O 85%", "motion": "stretches Ta–O"}, {"frequency_cm-1": 548, "symmetry": "Bg", "relative_intensity": null, "raman_active": true, "kinetic_energy": "O 100%", "motion": "stretches Ta–O and V–O"}, {"frequency_cm-1": 577, "symmetry": "Bu (⊥ b)", "relative_intensity": 26, "raman_active": false, "kinetic_energy": "O 99%", "motion": "stretches Ta–O"}, {"frequency_cm-1": 580, "symmetry": "Au (∥ b)", "relative_intensity": 19, "raman_active": false, "kinetic_energy": "O 99%", "motion": "stretches Ta–O"}, {"frequency_cm-1": 642, "symmetry": "Bg", "relative_intensity": null, "raman_active": true, "kinetic_energy": "O 100%", "motion": "stretches V–O and Ta–O"}, {"frequency_cm-1": 660, "symmetry": "Ag", "relative_intensity": null, "raman_active": true, "kinetic_energy": "O 100%", "motion": "stretches Ta–O"}, {"frequency_cm-1": 702, "symmetry": "Ag", "relative_intensity": null, "raman_active": true, "kinetic_energy": "O 100%", "motion": "stretches Ta–O"}, {"frequency_cm-1": 876, "symmetry": "Bg", "relative_intensity": null, "raman_active": true, "kinetic_energy": "O 100%", "motion": "stretches Ta–O"}]}, "structure": {"cell": {"a": 5.603, "b": 4.686, "c": 5.577, "beta": 114.13}, "sites": [["Ta", "2a", 0, 0, 0], ["V", "2d", 0.5, 0, 0.5], ["O", "4e", 0.144, 0.204, 0.3399], ["O", "4e", 0.3417, 0.6963, 0.6444]], "relaxed_in": "r²SCAN+U (U = 1 eV on V)", "starting_structure": "a calculated one from the Alexandria database"}, "ground_state": {"method": "r²SCAN+U", "program": "dft", "energy_above_hull_meV_per_atom": 8, "magnetic_order": "antiferromagnetic"}, "notes_on_the_results": {"notes": ["The second strongest line, at 530 cm⁻¹, is 84% as strong as the strongest, so a small error could make them change places.", "The Born charges, as means over directions and each element's atoms, are 7.63 for Ta, 3.74 for V and −2.84 for O. A line's dipole needn't follow from the mean Born charges, since their principal values run from 2.28 to 5.04 for V and from −4.96 to −1.27 for O.", "The remaining notes are on the crystal's structure and ground state.", "The crystal lies 8 meV per atom above another structure of this formula, one from the Materials Project in space group I4_1md."]}, "run_times": {"this_property": ["r²SCAN+U finite-difference Γ-point phonons with their ground state (24 atoms, 105 k-points, spin-polarised): 34 min on 16 vCPUs (Intel Xeon).", "r²SCAN+U single point with Berry-phase polarisation, 19 runs (24 atoms, 224 k-points, spin-polarised): 64 s to 4.1 min each on 16 vCPUs, summing to 49 min.", "HSE06 single point (24 atoms, 36 k-points, spin-polarised): 7.5 min on 16 vCPUs (Intel Xeon).", "HSE06 DFPT permittivity and Born charges with their ground state (24 atoms, 36 k-points, further k-points of its own for the field's response, spin-polarised): 7.2 min on 32 vCPUs (Intel Xeon).", "Together these used 28 vCPU-hours."]}}